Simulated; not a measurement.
{"material": "amorphous BaTiO₃ on InP", "family": "amorphous insulators on silicon, germanium and other cubic channels", "design": {"channel": "InP", "host": "Ti", "guest": "Ba", "share": 0.5, "nitrogen": 0}, "what": "one periodic stack of amorphous BaTiO₃ and InP(001), with two interfaces", "formula": "Ba27In48Ti27O93P40", "method": "A stack is periodic, with two abrupt interfaces on InP(001), and has no native oxide, interlayer, hydrogen or fixed charge. Both of the channel's faces end in In. The insulator has just enough extra anions to take the electrons of the faces' cut bonds. The insulator was melted and quenched between the faces by the learned potential PET-MAD, with every mass set to 25 u, under restraints that keep the channel whole, its back bonds free of anions, the anions apart and the film unpolarised. Then r²SCAN relaxed it for up to about eight steps at one k-point, with the channel's inner planes held, and lined up the two sides by the potentials at their atoms. The insulator's edges are medians over 6 cells of the glass alone, which PET-MAD quenched and r²SCAN relaxed. They are from PBE0 with 1/ε∞ of exact exchange, in one snapshot of PET-MAD's zero-point and 300 K vibrations. The channel's edges are HSE06's at r²SCAN's lattice, with the valence edge raised as spin–orbit coupling raises r²SCAN's. The code is our DFT code, but for the channel's lattice and spin–orbit shift and the glass's ε∞, which are VASP's.", "check_against_measurements": {"summary": "This method failed its check, against internal photoemission from one group on 12 channels and photoemission from seven groups on silicon. Between channels, a change in the insulator's conduction edge over the channel's valence edge was 0.68 eV off (root mean square), where 0.5 was allowed and predicting no change gives 0.70. A change of insulator was 0.69 eV off for electrons, against 0.64, and 0.87 for holes, against 0.92. Without silica, both were about twice as far off as predicting no change. Against internal photoemission, the conduction edges of insulators other than silica lay 0.5 eV too low on silicon, on average, and 0.5 eV too high on germanium. Barriers for holes were 0.7 eV too high on average, and Al₂O₃'s and HfO₂'s on silicon 0.9 to 2.3 eV too high. Nine of the alloy channels weren't compared, SiGe among them. The channel's gap, which the barrier for electrons subtracts, is unchecked, as are the density, the permittivity and the bonds.", "properties": {}}, "caveats": ["The potential feels no long-range field, and it sets where the ions near the interface end up, and so the interface's dipole. Melting eight pairs again in r²SCAN moved their mean barriers by up to 0.7 eV, and the standard errors leave that out.", "A stack has a gap if r²SCAN gives it over 0.3 eV at its one k-point. The others are averaged in, and the mean is unsound if they are the majority.", "By our own rule, a cell is partly crystallised if its cations' strongest Bragg peak is over half a perfect crystal's. Glassy ones have 0.15 to 0.4 of it, and some lie between.", "The hybrid's gaps of these glasses can miss those of real films by about 2 eV either way. Silica's is 9.9 eV against a measured 8.9 (Afanas'ev and Stesmans, 2000)."], "this_stack": {"electron_barrier_ev": 1.892, "hole_barrier_ev": 2.666, "r2scan_gap_at_one_k_point_ev": 1.64}, "mean_of_all_stacks": {"electron_barrier_ev": 2.608, "hole_barrier_ev": 1.951, "percent_with_a_gap": 100.0}, "partly_crystallised": false, "strongest_bragg_peak_of_the_cations": 0.259, "mean_atom_of_the_channel_faces": {"bonds_to_insulator_anions": 2.188, "bonds_to_insulator_cations": 0.062, "bonds_along_the_face": 0.0, "share_with_under_four_bonds": 0.0}, "largest_force_left_ev_angstrom": 0.414, "quench_ps": 13.8, "structure_from_learned_potential": {"lattice_angstrom": [[11.81, 0.0, 0.0], [0.0, 11.81, 0.0], [0.0, 0.0, 36.546]], "sites_fractional": [["In", 0.0032, 0.9697, 0.4111], ["In", 0.2509, 0.2253, 0.4027], ["In", 0.0165, 0.5203, 0.3986], ["In", 0.2679, 0.7013, 0.4085], ["In", 0.5162, 0.0275, 0.3931], ["In", 0.751, 0.2502, 0.4006], ["In", 0.5306, 0.5337, 0.4142], ["In", 0.7622, 0.7458, 0.402], ["P", 0.1318, 0.3685, 0.3659], ["P", 0.3762, 0.1319, 0.3556], ["P", 0.1361, 0.8625, 0.3674], ["P", 0.3927, 0.615, 0.3604], ["P", 0.6293, 0.3896, 0.3662], ["P", 0.885, 0.1144, 0.3676], ["P", 0.6335, 0.8775, 0.3632], ["P", 0.8816, 0.6292, 0.3591], ["In", 0.0002, 0.2474, 0.3246], ["In", 0.2434, 0.9928, 0.3234], ["In", 0.0083, 0.7593, 0.3227], ["In", 0.2536, 0.4994, 0.3231], ["In", 0.5104, 0.2638, 0.3223], ["In", 0.7567, 0.0036, 0.323], ["In", 0.5025, 0.7547, 0.3227], ["In", 0.7524, 0.5025, 0.3223], ["P", 0.125, 0.125, 0.2828], ["P", 0.375, 0.375, 0.2828], ["P", 0.125, 0.625, 0.2828], ["P", 0.375, 0.875, 0.2828], ["P", 0.625, 0.125, 0.2828], ["P", 0.875, 0.375, 0.2828], ["P", 0.625, 0.625, 0.2828], ["P", 0.875, 0.875, 0.2828], ["In", 0.0, 0.0, 0.2424], ["In", 0.25, 0.25, 0.2424], ["In", 0.0, 0.5, 0.2424], ["In", 0.25, 0.75, 0.2424], ["In", 0.5, 0.0, 0.2424], ["In", 0.75, 0.25, 0.2424], ["In", 0.5, 0.5, 0.2424], ["In", 0.75, 0.75, 0.2424], ["P", 0.125, 0.375, 0.202], ["P", 0.375, 0.125, 0.202], ["P", 0.125, 0.875, 0.202], ["P", 0.375, 0.625, 0.202], ["P", 0.625, 0.375, 0.202], ["P", 0.875, 0.125, 0.202], ["P", 0.625, 0.875, 0.202], ["P", 0.875, 0.625, 0.202], ["In", 0.0, 0.25, 0.1616], ["In", 0.25, 0.0, 0.1616], ["In", 0.0, 0.75, 0.1616], ["In", 0.25, 0.5, 0.1616], ["In", 0.5, 0.25, 0.1616], ["In", 0.75, 0.0, 0.1616], ["In", 0.5, 0.75, 0.1616], ["In", 0.75, 0.5, 0.1616], ["P", 0.125, 0.125, 0.1212], ["P", 0.375, 0.375, 0.1212], ["P", 0.125, 0.625, 0.1212], ["P", 0.375, 0.875, 0.1212], ["P", 0.625, 0.125, 0.1212], ["P", 0.875, 0.375, 0.1212], ["P", 0.625, 0.625, 0.1212], ["P", 0.875, 0.875, 0.1212], ["In", 0.9975, 0.0055, 0.0807], ["In", 0.2516, 0.247, 0.0801], ["In", 0.9929, 0.5002, 0.0801], ["In", 0.249, 0.7521, 0.0827], ["In", 0.4954, 0.0105, 0.0796], ["In", 0.7485, 0.2543, 0.076], ["In", 0.4985, 0.5008, 0.0798], ["In", 0.7487, 0.7501, 0.08], ["P", 0.1169, 0.3693, 0.0427], ["P", 0.3667, 0.1217, 0.0368], ["P", 0.1249, 0.8757, 0.0435], ["P", 0.3685, 0.6297, 0.0419], ["P", 0.6117, 0.3811, 0.0332], ["P", 0.8903, 0.1326, 0.0348], ["P", 0.6275, 0.8851, 0.041], ["P", 0.8594, 0.6157, 0.0372], ["In", 0.0454, 0.2328, 0.9917], ["In", 0.2344, 0.9828, 0.9937], ["In", 0.0108, 0.7356, 0.0073], ["In", 0.2283, 0.5085, 0.0054], ["In", 0.4479, 0.2828, 0.9963], ["In", 0.7802, 0.9786, 0.0019], ["In", 0.4821, 0.7705, 0.0051], ["In", 0.6956, 0.5405, 0.9922], ["O", 0.207, 0.5113, 0.8828], ["Ba", 0.6177, 0.3378, 0.9048], ["Ba", 0.0906, 0.2494, 0.6249], ["O", 0.4185, 0.383, 0.8661], ["Ba", 0.1231, 0.1448, 0.504], ["Ba", 0.4868, 0.0158, 0.931], ["Ba", 0.0919, 0.6693, 0.6127], ["O", 0.3697, 0.2199, 0.556], ["O", 0.3327, 0.4034, 0.9757], ["O", 0.6002, 0.2945, 0.5647], ["O", 0.4361, 0.6085, 0.9005], ["O", 0.0425, 0.3328, 0.9466], ["Ti", 0.8696, 0.453, 0.6244], ["O", 0.5014, 0.7233, 0.7699], ["O", 0.3929, 0.607, 0.4431], ["O", 0.7517, 0.5319, 0.5955], ["Ba", 0.5064, 0.7748, 0.4736], ["Ba", 0.1928, 0.9269, 0.6895], ["Ti", 0.3588, 0.9462, 0.8469], ["O", 0.6483, 0.8127, 0.5878], ["O", 0.1158, 0.5116, 0.8018], ["Ti", 0.5204, 0.8467, 0.7386], ["Ba", 0.6483, 0.9798, 0.8303], ["Ti", 0.9876, 0.9468, 0.571], ["O", 0.5838, 0.6327, 0.6461], ["O", 0.9347, 0.3426, 0.7772], ["Ba", 0.2903, 0.8968, 0.5578], ["Ba", 0.7164, 0.5966, 0.7082], ["Ba", 0.9041, 0.9328, 0.755], ["Ti", 0.2442, 0.2406, 0.7099], ["O", 0.3027, 0.921, 0.8896], ["O", 0.6885, 0.9128, 0.8957], ["O", 0.1306, 0.9109, 0.7549], ["O", 0.7947, 0.7346, 0.64], ["O", 0.9051, 0.3907, 0.5162], ["O", 0.5998, 0.1641, 0.422], ["Ba", 0.3479, 0.237, 0.8149], ["O", 0.1235, 0.8978, 0.9539], ["O", 0.644, 0.6571, 0.4316], ["O", 0.0681, 0.0733, 0.5724], ["O", 0.5729, 0.0446, 0.5675], ["O", 0.3678, 0.6069, 0.8255], ["Ba", 0.0269, 0.0979, 0.8529], ["Ti", 0.0839, 0.4861, 0.6927], ["O", 0.8652, 0.0464, 0.8119], ["O", 0.8681, 0.8532, 0.4302], ["O", 0.3612, 0.48, 0.5401], ["O", 0.3893, 0.4842, 0.7447], ["O", 0.3461, 0.3961, 0.6128], ["Ti", 0.3628, 0.5227, 0.8699], ["O", 0.5628, 0.1096, 0.6932], ["O", 0.5544, 0.5971, 0.5726], ["O", 0.3654, 0.2765, 0.4437], ["Ti", 0.6808, 0.9292, 0.5566], ["Ti", 0.6754, 0.6654, 0.6098], ["Ba", 0.7565, 0.2354, 0.8022], ["O", 0.8363, 0.5719, 0.7899], ["Ti", 0.931, 0.3565, 0.4666], ["Ti", 0.4038, 0.6207, 0.5636], ["O", 0.6538, 0.8946, 0.5113], ["O", 0.9961, 0.8781, 0.6166], ["O", 0.8918, 0.8541, 0.9773], ["Ti", 0.3097, 0.362, 0.5679], ["O", 0.6164, 0.643, 0.8317], ["Ti", 0.9941, 0.2504, 0.7395], ["Ba", 0.6404, 0.6917, 0.908], ["Ba", 0.9596, 0.5169, 0.928], ["O", 0.6253, 0.4671, 0.7676], ["Ti", 0.6936, 0.5248, 0.8083], ["O", 0.4374, 0.9617, 0.4385], ["O", 0.2049, 0.3812, 0.6888], ["O", 0.6486, 0.8167, 0.7149], ["O", 0.3929, 0.26, 0.7229], ["Ba", 0.7931, 0.0256, 0.474], ["O", 0.329, 0.8524, 0.7983], ["O", 0.0776, 0.3216, 0.4638], ["O", 0.1306, 0.6116, 0.4292], ["O", 0.9252, 0.9998, 0.9081], ["O", 0.4507, 0.0674, 0.8503], ["O", 0.9703, 0.4481, 0.8546], ["O", 0.8828, 0.3078, 0.6147], ["Ti", 0.2523, 0.9691, 0.7774], ["O", 0.7245, 0.1432, 0.8789], ["O", 0.0051, 0.9997, 0.4668], ["O", 0.8905, 0.1417, 0.7344], ["O", 0.4873, 0.8352, 0.8477], ["O", 0.3128, 0.6713, 0.6001], ["O", 0.7384, 0.502, 0.9389], ["O", 0.7942, 0.9897, 0.6529], ["Ba", 0.5822, 0.402, 0.6259], ["O", 0.006, 0.5279, 0.7364], ["Ba", 0.5872, 0.9164, 0.6548], ["O", 0.8305, 0.2442, 0.4518], ["O", 0.1586, 0.2905, 0.8481], ["O", 0.1778, 0.1338, 0.9714], ["Ba", 0.3706, 0.5509, 0.6711], ["O", 0.2423, 0.8238, 0.4501], ["O", 0.4126, 0.846, 0.7037], ["O", 0.7757, 0.4406, 0.6628], ["O", 0.9013, 0.4758, 0.4387], ["O", 0.568, 0.4001, 0.4563], ["O", 0.09, 0.5603, 0.5154], ["O", 0.289, 0.0037, 0.5002], ["Ba", 0.6853, 0.4553, 0.5267], ["Ti", 0.9847, 0.8769, 0.9359], ["Ti", 0.8804, 0.8649, 0.652], ["Ti", 0.5147, 0.2587, 0.4545], ["O", 0.9998, 0.7487, 0.9128], ["Ti", 0.4816, 0.7109, 0.819], ["O", 0.7117, 0.0564, 0.9558], ["O", 0.4725, 0.2218, 0.9439], ["O", 0.0085, 0.4967, 0.6498], ["O", 0.553, 0.4218, 0.6957], ["O", 0.1456, 0.2187, 0.749], ["Ti", 0.5035, 0.3885, 0.7398], ["O", 0.5457, 0.1899, 0.4984], ["O", 0.7042, 0.4148, 0.8393], ["O", 0.558, 0.2339, 0.7643], ["Ba", 0.7815, 0.2069, 0.6765], ["O", 0.3902, 0.7301, 0.5307], ["O", 0.0749, 0.8476, 0.5464], ["O", 0.1174, 0.6215, 0.978], ["O", 0.2014, 0.0782, 0.4292], ["Ti", 0.2898, 0.9705, 0.4528], ["Ti", 0.1143, 0.4364, 0.8478], ["O", 0.3739, 0.8754, 0.9739], ["O", 0.2101, 0.141, 0.6749], ["Ba", 0.2419, 0.7356, 0.9269], ["Ba", 0.2528, 0.6446, 0.765], ["Ti", 0.7692, 0.0331, 0.9102], ["O", 0.3334, 0.0576, 0.7448], ["O", 0.9887, 0.3156, 0.6964], ["Ti", 0.5207, 0.181, 0.5476], ["O", 0.1528, 0.3536, 0.5578], ["O", 0.5492, 0.9879, 0.7604], ["O", 0.973, 0.5198, 0.581], ["Ti", 0.0297, 0.4535, 0.542], ["O", 0.5957, 0.6764, 0.975], ["O", 0.1698, 0.6117, 0.6874], ["O", 0.8362, 0.9658, 0.553], ["Ba", 0.2547, 0.4728, 0.4741], ["Ti", 0.4925, 0.1206, 0.7355], ["Ba", 0.2497, 0.285, 0.9243], ["O", 0.2329, 0.0398, 0.8215], ["Ti", 0.9687, 0.4925, 0.7832], ["Ba", 0.0419, 0.7598, 0.48], ["O", 0.9673, 0.8543, 0.691]]}, "structure_after_r2scan": {"lattice_angstrom": [[11.81, 0.0, 0.0], [0.0, 11.81, 0.0], [0.0, 0.0, 36.546]], "sites_fractional": [["In", 0.9998, 0.9682, 0.4113], ["In", 0.26, 0.2219, 0.403], ["In", 0.0188, 0.5206, 0.3971], ["In", 0.265, 0.7011, 0.4102], ["In", 0.5172, 0.0261, 0.3948], ["In", 0.7476, 0.2511, 0.4022], ["In", 0.5279, 0.5355, 0.4144], ["In", 0.7618, 0.7423, 0.4023], ["P", 0.1358, 0.3655, 0.367], ["P", 0.3799, 0.1287, 0.3558], ["P", 0.136, 0.8627, 0.3683], ["P", 0.3904, 0.6167, 0.3615], ["P", 0.6282, 0.3902, 0.3671], ["P", 0.8825, 0.1157, 0.369], ["P", 0.6339, 0.8768, 0.364], ["P", 0.8825, 0.6301, 0.3585], ["In", 0.9999, 0.247, 0.325], ["In", 0.2427, 0.992, 0.3234], ["In", 0.0094, 0.7609, 0.3225], ["In", 0.2538, 0.4994, 0.3233], ["In", 0.5116, 0.2643, 0.3223], ["In", 0.7566, 0.0039, 0.3233], ["In", 0.502, 0.7543, 0.3229], ["In", 0.7519, 0.5014, 0.3225], ["P", 0.125, 0.125, 0.2828], ["P", 0.375, 0.375, 0.2828], ["P", 0.125, 0.625, 0.2828], ["P", 0.375, 0.875, 0.2828], ["P", 0.625, 0.125, 0.2828], ["P", 0.875, 0.375, 0.2828], ["P", 0.625, 0.625, 0.2828], ["P", 0.875, 0.875, 0.2828], ["In", 0.0, 0.0, 0.2424], ["In", 0.25, 0.25, 0.2424], ["In", 0.0, 0.5, 0.2424], ["In", 0.25, 0.75, 0.2424], ["In", 0.5, 0.0, 0.2424], ["In", 0.75, 0.25, 0.2424], ["In", 0.5, 0.5, 0.2424], ["In", 0.75, 0.75, 0.2424], ["P", 0.125, 0.375, 0.202], ["P", 0.375, 0.125, 0.202], ["P", 0.125, 0.875, 0.202], ["P", 0.375, 0.625, 0.202], ["P", 0.625, 0.375, 0.202], ["P", 0.875, 0.125, 0.202], ["P", 0.625, 0.875, 0.202], ["P", 0.875, 0.625, 0.202], ["In", 0.0, 0.25, 0.1616], ["In", 0.25, 0.0, 0.1616], ["In", 0.0, 0.75, 0.1616], ["In", 0.25, 0.5, 0.1616], ["In", 0.5, 0.25, 0.1616], ["In", 0.75, 0.0, 0.1616], ["In", 0.5, 0.75, 0.1616], ["In", 0.75, 0.5, 0.1616], ["P", 0.125, 0.125, 0.1212], ["P", 0.375, 0.375, 0.1212], ["P", 0.125, 0.625, 0.1212], ["P", 0.375, 0.875, 0.1212], ["P", 0.625, 0.125, 0.1212], ["P", 0.875, 0.375, 0.1212], ["P", 0.625, 0.625, 0.1212], ["P", 0.875, 0.875, 0.1212], ["In", 0.9962, 0.0056, 0.0807], ["In", 0.2532, 0.2458, 0.0806], ["In", 0.9918, 0.5016, 0.0804], ["In", 0.2495, 0.7513, 0.0828], ["In", 0.4963, 0.0091, 0.08], ["In", 0.7474, 0.2538, 0.0766], ["In", 0.4984, 0.5002, 0.0798], ["In", 0.7491, 0.7488, 0.0798], ["P", 0.1184, 0.3702, 0.0447], ["P", 0.3645, 0.1165, 0.0376], ["P", 0.1237, 0.8746, 0.0441], ["P", 0.3695, 0.6298, 0.0418], ["P", 0.6075, 0.3747, 0.034], ["P", 0.8849, 0.1305, 0.0351], ["P", 0.6255, 0.8823, 0.0412], ["P", 0.8571, 0.6131, 0.0365], ["In", 0.0441, 0.2309, 0.9959], ["In", 0.2318, 0.979, 0.9941], ["In", 0.0099, 0.7357, 0.0079], ["In", 0.2303, 0.5061, 0.0061], ["In", 0.4439, 0.2741, 0.9961], ["In", 0.7745, 0.977, 0.0015], ["In", 0.4792, 0.7721, 0.004], ["In", 0.6858, 0.5356, 0.9935], ["O", 0.1943, 0.5044, 0.8877], ["Ba", 0.615, 0.3239, 0.9052], ["Ba", 0.0957, 0.2552, 0.6203], ["O", 0.4073, 0.3777, 0.8701], ["Ba", 0.1188, 0.1408, 0.5035], ["Ba", 0.4692, 0.0091, 0.9242], ["Ba", 0.0748, 0.6415, 0.5977], ["O", 0.3748, 0.2103, 0.5599], ["O", 0.3317, 0.3977, 0.9765], ["O", 0.5997, 0.28, 0.5735], ["O", 0.4237, 0.6112, 0.8997], ["O", 0.0406, 0.3303, 0.9512], ["Ti", 0.8565, 0.4276, 0.6251], ["O", 0.45, 0.7038, 0.7686], ["O", 0.3916, 0.6077, 0.445], ["O", 0.746, 0.5132, 0.5954], ["Ba", 0.5073, 0.775, 0.474], ["Ba", 0.1644, 0.9047, 0.684], ["Ti", 0.3278, 0.9463, 0.8381], ["O", 0.6558, 0.8036, 0.589], ["O", 0.0765, 0.5127, 0.8096], ["Ti", 0.4819, 0.8272, 0.7374], ["Ba", 0.6249, 0.9649, 0.8278], ["Ti", 0.9909, 0.9359, 0.5746], ["O", 0.5859, 0.6333, 0.6461], ["O", 0.9287, 0.326, 0.7804], ["Ba", 0.2814, 0.8956, 0.5594], ["Ba", 0.702, 0.5768, 0.7075], ["Ba", 0.8707, 0.9274, 0.7484], ["Ti", 0.236, 0.212, 0.7057], ["O", 0.2736, 0.9131, 0.8807], ["O", 0.6676, 0.8956, 0.8931], ["O", 0.0908, 0.9433, 0.7484], ["O", 0.8035, 0.7067, 0.6371], ["O", 0.8713, 0.4267, 0.5128], ["O", 0.5974, 0.1634, 0.4249], ["Ba", 0.3339, 0.2477, 0.8154], ["O", 0.1176, 0.9016, 0.9532], ["O", 0.6426, 0.6569, 0.4326], ["O", 0.082, 0.0545, 0.5727], ["O", 0.5775, 0.0328, 0.5674], ["O", 0.3415, 0.5917, 0.8272], ["Ba", 0.9989, 0.1014, 0.8481], ["Ti", 0.0756, 0.4678, 0.6909], ["O", 0.8313, 0.0333, 0.8084], ["O", 0.8687, 0.8481, 0.4312], ["O", 0.3683, 0.4753, 0.5387], ["O", 0.3587, 0.4361, 0.7584], ["O", 0.3197, 0.3976, 0.6102], ["Ti", 0.3471, 0.5155, 0.8728], ["O", 0.5616, 0.0952, 0.6893], ["O", 0.5487, 0.5953, 0.5736], ["O", 0.3634, 0.2769, 0.4471], ["Ti", 0.6867, 0.9195, 0.5576], ["Ti", 0.6759, 0.651, 0.6083], ["Ba", 0.734, 0.2207, 0.7945], ["O", 0.8158, 0.5522, 0.7862], ["Ti", 0.9077, 0.3656, 0.468], ["Ti", 0.3996, 0.6183, 0.5624], ["O", 0.6679, 0.8814, 0.512], ["O", 0.0043, 0.8709, 0.6215], ["O", 0.8915, 0.8559, 0.9786], ["Ti", 0.3086, 0.355, 0.565], ["O", 0.6, 0.6281, 0.8286], ["Ti", 0.9814, 0.2414, 0.7392], ["Ba", 0.6345, 0.674, 0.9077], ["Ba", 0.9517, 0.5125, 0.9369], ["O", 0.6071, 0.4457, 0.7654], ["Ti", 0.6743, 0.5059, 0.8056], ["O", 0.4368, 0.9609, 0.4402], ["O", 0.183, 0.3533, 0.6858], ["O", 0.6156, 0.7885, 0.7188], ["O", 0.3913, 0.2518, 0.7089], ["Ba", 0.7874, 0.0206, 0.4715], ["O", 0.2895, 0.8748, 0.7874], ["O", 0.0547, 0.3443, 0.4818], ["O", 0.1268, 0.6094, 0.4312], ["O", 0.9101, 0.9892, 0.9051], ["O", 0.4289, 0.0589, 0.8456], ["O", 0.9562, 0.4267, 0.8715], ["O", 0.879, 0.2821, 0.6177], ["Ti", 0.2155, 0.9958, 0.7698], ["O", 0.7026, 0.1258, 0.8783], ["O", 0.0001, 0.997, 0.4674], ["O", 0.8716, 0.138, 0.7343], ["O", 0.4513, 0.8247, 0.8383], ["O", 0.3077, 0.6709, 0.5989], ["O", 0.726, 0.4922, 0.9404], ["O", 0.7929, 0.951, 0.6639], ["Ba", 0.5524, 0.3934, 0.6312], ["O", 0.0124, 0.5118, 0.738], ["Ba", 0.5847, 0.8944, 0.6563], ["O", 0.8213, 0.2421, 0.4551], ["O", 0.1438, 0.2887, 0.8504], ["O", 0.1753, 0.1327, 0.975], ["Ba", 0.3658, 0.6002, 0.6664], ["O", 0.2373, 0.8238, 0.4516], ["O", 0.3878, 0.8191, 0.698], ["O", 0.7527, 0.4111, 0.6618], ["O", 0.8941, 0.4666, 0.4327], ["O", 0.5663, 0.4012, 0.4562], ["O", 0.0878, 0.5659, 0.524], ["O", 0.2871, 0.0003, 0.5017], ["Ba", 0.6573, 0.4408, 0.5285], ["Ti", 0.9782, 0.8767, 0.936], ["Ti", 0.8832, 0.8327, 0.6537], ["Ti", 0.5142, 0.2606, 0.4566], ["O", 0.9936, 0.7431, 0.9163], ["Ti", 0.46, 0.6885, 0.818], ["O", 0.7017, 0.0404, 0.9539], ["O", 0.4664, 0.2111, 0.9438], ["O", 0.9901, 0.4884, 0.6496], ["O", 0.51, 0.4571, 0.6974], ["O", 0.1327, 0.2021, 0.7455], ["Ti", 0.4754, 0.3749, 0.7376], ["O", 0.5515, 0.2091, 0.5029], ["O", 0.6884, 0.3963, 0.8366], ["O", 0.5314, 0.2216, 0.7605], ["Ba", 0.7797, 0.1825, 0.6719], ["O", 0.3882, 0.7299, 0.5308], ["O", 0.0656, 0.8287, 0.5495], ["O", 0.1194, 0.6221, 0.98], ["O", 0.2019, 0.0823, 0.4325], ["Ti", 0.2884, 0.9694, 0.4541], ["Ti", 0.091, 0.4307, 0.8549], ["O", 0.3693, 0.874, 0.9719], ["O", 0.1918, 0.1221, 0.6696], ["Ba", 0.2292, 0.7349, 0.9255], ["Ba", 0.2256, 0.6124, 0.7648], ["Ti", 0.7523, 0.0149, 0.9079], ["O", 0.3105, 0.0685, 0.7346], ["O", 0.965, 0.3156, 0.6984], ["Ti", 0.5241, 0.1738, 0.5513], ["O", 0.1595, 0.339, 0.5504], ["O", 0.5129, 0.9733, 0.7546], ["O", 0.9759, 0.458, 0.5799], ["Ti", 0.0251, 0.4358, 0.5346], ["O", 0.5915, 0.6732, 0.9749], ["O", 0.1666, 0.59, 0.6902], ["O", 0.8398, 0.9613, 0.5592], ["Ba", 0.2529, 0.4745, 0.4747], ["Ti", 0.4755, 0.1126, 0.7287], ["Ba", 0.2394, 0.2793, 0.9257], ["O", 0.2076, 0.0554, 0.8164], ["Ti", 0.9529, 0.4791, 0.7815], ["Ba", 0.0335, 0.7598, 0.4794], ["O", 0.9589, 0.8055, 0.6937]]}, "definitions": "The barrier for holes is the channel's valence edge less the insulator's, and that for electrons is the insulator's conduction edge less the channel's. By our own rule, the glass's valence edge passes over one filled level for every 20 anions, which in oxides usually puts it 0.2 to 0.7 eV under the highest, and with nitrogen can put it further. Its conduction edge passes over up to as many empty levels that are spread over fewer than ten atoms.", "run_times": ["r²SCAN and HSE06 on the channel's crystal in our DFT code (8 atoms): 28 s on 16 vCPUs (AMD EPYC).", "melt, quench and vibrations of the glass with PET-MAD, 6 runs (100 atoms): 1,839 to 3,179 s each on 4 vCPUs (AMD EPYC).", "r²SCAN relaxation of the glass in our DFT code, 6 runs (100 atoms): 161 to 1,033 s each on 16 vCPUs (AMD EPYC, Intel Xeon).", "levels of the glass in our DFT code, once with HSE06 and twice with dielectric-dependent PBE0, 6 runs (100 atoms): 462 to 707 s each on 16 vCPUs (AMD EPYC, Intel Xeon).", "melt and quench of the insulator on the channel with PET-MAD, 10 runs (235 atoms): 760 to 1,197 s each on 16 vCPUs (AMD EPYC, Intel Xeon).", "r²SCAN relaxation of the stack in our DFT code, 10 runs (235 atoms): 251 to 952 s each on 16 vCPUs (AMD EPYC, Intel Xeon)."]}